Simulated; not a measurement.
{"formula": "Zr2Fe", "space_group": "I4/mcm", "property": "phonon-limited electrical resistivity", "method": {"name": "An attempt at harmonic phonons and their coupling to the electrons by linear response in r²SCAN, without spin–orbit coupling, and then at the Boltzmann equation, whose result our own script scales to the converged plasma energy", "program": "dft", "known_error": "In our tests it gave 0.35 to 1.6 times the measured resistivities of 37 compounds, and typically 0.85 times."}, "notes": ["The DFT code relaxed the crystal again in r²SCAN, where its volume is 2.4% smaller, its cell's proportions change by 18% and its atoms move by up to 0.16 Å. Linear response gave its harmonic phonons and their coupling to the electrons, on a mesh that stands for a supercell 16 Å wide. The electrons' smearing of 0.4 eV, with which the phonons were calculated, can hide a weak charge-density wave. For the sums over the Fermi surface, the phonons and their coupling were interpolated onto a much denser mesh.", "The remaining notes are on the crystal's structure and ground state.", "r²SCAN puts the magnetic metals Cr, Fe and Co too low in energy beside many of their compounds, so one that has been made can seem unstable, most of all where that element is among its competing phases.", "r²SCAN can give a metal moments that are too large, or that the real one lacks, and can choose the wrong order."], "caution": "Some of these results are doubtful; see the notes after them.", "structure": {"cell": {"a": 6.626, "c": 5.197}, "sites": [["Zr", "8h", 0.1642, 0.6642, 0], ["Fe", "4a", 0, 0, 0.25]], "relaxed_in": "r²SCAN", "starting_structure": "a measured one from the Crystallography Open Database"}, "values": {"resistivity_300K_microohm_cm": null}, "ground_state": {"method": "r²SCAN", "program": "dft", "energy_above_hull_meV_per_atom": 112, "magnetic_order": "ferromagnetic"}, "notes_on_the_results": {"notes": ["No value is given. The ground state has moments, which a run in PBEsol didn't keep, and this calculation is of the crystal without them.", "The run's numbers follow all the same. They may be far off.", "By the Boltzmann equation, phonons give a perfect crystal 33.6 μΩ cm at 300 K, as the inverse of its mean conductivity. It is 30.4 in the plane of a and b, and 42.3 along c.", "Carriers, in r²SCAN: a plasma energy of 3.95 eV, 0.71 states per eV per atom at the Fermi level, and a root mean square speed of 0.40 × 10⁶ m/s. The plasma energy is a root mean square over directions. It is 4.11 in the plane of a and b, and 3.61 along c. The density of states is averaged over much less than 0.1 eV, and a mean over that range differs from it.", "Scattering: λ = 0.46, and λ_tr = 0.43 with each collision counted by how much it turns the current. Half of λ_tr comes from phonons under 15.7 meV. The lifetime, by Drude's formula, is 9.34 fs.", "In μΩ cm, the resistivity is 1207 λ_tr over the square of the plasma energy in eV, times 0.96 for how fully 300 K excites the phonons, and times 1.05 for the rest: the current favours the states that scatter least, and the bands change within kT of the Fermi level. With only the temperature and the phonons' excitation changed, as in Ziman's formula, it rises by 0.357% per K at 300 K, and falls to 5.62 μΩ cm at 77 K, where that formula errs high. Half of the resistivity at 77 K comes from phonons under 12.8 meV.", "The mean free path, weighted by the current, is 4.26 nm. A square wire 8 nm wide along a, the best of three directions at right angles, would have 39.5 μΩ cm, if its walls scatter every electron diffusely. Wires in other directions may differ: in our two tests on cubic metals, they gave up to 7% more in NiAl, and about twice as much in ReO₃.", "By Drude's formula, the resistivity is scaled from the plasma energy on the Fermi surface's mesh to the converged one. The mean free path isn't scaled, and its change with the mesh isn't given. With an eighth of the points on the mesh for the Fermi surface, the resistivity comes out within 1%, and the wire's differs by 1%. The full mesh's density of states is within 3% of the converged one. There were 2 runs, in which the phonons' mesh, the k-points and the Fermi surface's mesh stood for supercells of the following widths. At 11, 34 and 92 Å, the softest phonons depended much on their interpolation, and λ was 0.46. The run at 16, 32 and 95 Å gave this result. At q = (0.5, 0, 0.5) in the reciprocal axes of the cell that is given, where a distortion would double the primitive cell, the phonons are merely interpolated, so an instability there could be missed.", "The remaining notes are on the crystal's structure and ground state.", "Its cell's c ends 7% shorter than in the measured structure from which it began, which is beyond the usual error."]}, "run_times": {"this_property": ["r²SCAN single point, 2 runs (6 atoms): 4 s (96 k-points) and 9 s (768 k-points) on 4 vCPUs (AMD EPYC).", "r²SCAN relaxation, 2 runs (6 atoms, 7×7×7 k-mesh): 9 s (2 steps) and 14 s (8 steps) on 4 vCPUs (AMD EPYC).", "r²SCAN DFPT electron–phonon coupling with its ground state, Boltzmann resistivity and Eliashberg equations, 2 runs (6 atoms): 4.0 min (6×6×6 k-mesh, 3×3×3 q-mesh, 18×18×18 fine k- and q-mesh) and 37 min (432 k-points, 16-point q-mesh, 8,192-point fine k- and q-mesh) on 60 vCPUs (Intel Xeon).", "Together these used 41 vCPU-hours."]}}